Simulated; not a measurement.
{"material": "Sc3GaC", "space_group": "Pm-3m (221)", "method": "Plane-wave PAW DFT in our DFT code, on a perfect, fully ordered crystal, which may really be disordered, or stable only at another pressure or temperature. The main method, r²SCAN, relaxed it at 0 K within its space group, and searched its primitive cell for a lower electronic or magnetic state. Its Fermi surface is in r²SCAN, PBEsol, LAK (the meta-GGA of Lebeda, Aschebrock and Kümmel), HSE06 and r²SCAN with spin–orbit coupling, all from that structure and any moments, with no further search. Spin–orbit coupling is left out unless it's named. The interpolated bands were cut into sheets at a row of energies, for a thermal mean at 295 K, and Chambers's formula was summed over the electrons' semiclassical orbits on them, without magnetic breakdown. Except in any section on phonons, the scattering isn't calculated. Every state is assumed to have either the same mean free path λ or the same relaxation time, whose size then cancels from the weak-field Hall coefficient.", "definitions": "The Hall tensor R is that of E = (R B) × J, and is negative for electrons. Its mean is a third of its trace. The Hall density is 1/|eR|, from that mean, and counts the carriers only for a single round pocket. ρλ is the resistivity times an equal path, and its mean is that of the mean conductivity. The Hall mobility is the size of the mean R over the mean resistivity, so in an anisotropic metal it mixes directions. It's left out where the anisotropy is extreme, or puts it above the mobility for every choice of axes. The ballistic conductance is per area of the named plane. x lies along a, y in the plane of a and b, and z at right angles to both.", "tests": "Our tests, as shares of a Hall tensor's largest component (or of 0.5e-10 m³/C, if that is more), for assumed scattering: in the main method, finer meshes and sheets moved about 4,000 metals' tensors at 0 K by a median 0.3%, about one in 100 by over 10%, and the worst by 56%. Our own sum over the triangles stands in for the orbits where the usual sheets failed, where ρλ differs over tenfold between directions, or where the tensors at 0 and 295 K lie very far apart. In PBEsol, VASP with BoltzTraP2 repeated 131 cells of up to 8 atoms within a median 2.5% for equal paths and 5% for equal times, though a tenth were over about 20% off, and the worst 73%. The finer settings moved the mean transverse magnetoresistance at 100 T nm by a median 0.3% of itself and up to 20%, where it's over 0.001%. HSE06's k-mesh is twice as coarse as the others', and neither it nor the phonons' meshes were tested.", "lab_check": "Our Hall coefficients missed their lab check, which was fixed beforehand for equal paths. In 15 nonmagnetic compounds at room temperature, two of them silicides and none an aluminide, the main method's differed from the measured ones by a median 59%, with one sign wrong, and 5 of 14 elements' signs were wrong too. For equal times the compounds' differed by 57%, with no sign wrong. With the phonons' own scattering they differed by 39%, with no sign wrong, in the 14 that gave a value. Most of the measurements are of films or were read off figures, and three doubtful ones were left out. Other studies of three of our worst misses, which we looked for only afterwards, differ from those used by up to tenfold and lie nearer to ours, so these figures may overstate our errors up to twofold.", "series": ["Crystals in Pm-3m with 1 C, 3 Sc and 1 X in the primitive cell: Hall coefficients"], "doubts": ["Some of these results are doubtful; see the notes after them."], "with_the_phonons'_scattering": {"method": "The linearised Boltzmann equation was solved at 295 K, at each functional's own 0 K lattice and without spin–orbit coupling, with harmonic phonons and their couplings from density-functional perturbation theory. It leaves out thermal expansion, anharmonicity, defects and all other scattering. The mean free path is ρλ over the resistivity, averaged over three axes.", "by_method": {"r²SCAN": {"Hall_coefficient_1e-10_m3_C": -107.0, "resistivity_uohm_cm": 40.6, "mean_free_path_nm": 61.8, "Hall_mobility_cm2_V_s": 260.0, "cell_lengths_A": [4.467, 4.467, 4.467]}}, "the_resistivity's_lab_check": "This method missed its lab check. At room temperature the main method differed from the measured phonon-limited resistivities of 10 compounds by a factor of 1.6 on average (7 too low). Studies of one compound can differ by 70%. It differed from 16 less certain values, most of which include defects' resistance, by a factor of 1.9 on average (15 too low)."}, "Hall_coefficient_at_295_K_for_assumed_scattering_1e-10_m3_C": {"r²SCAN": {"equal_mean_free_paths": -156.0, "equal_relaxation_times": -221.0}, "PBEsol": {"equal_mean_free_paths": -122.0, "equal_relaxation_times": -308.0}, "LAK": {"equal_mean_free_paths": -130.0, "equal_relaxation_times": -148.0}, "HSE06": {"equal_mean_free_paths": -175.0, "equal_relaxation_times": -169.0}, "r²SCAN with spin–orbit coupling": {"equal_mean_free_paths": -157.0, "equal_relaxation_times": -224.0}}, "its_mean_for_equal_paths": {"sign": "All 5 methods with a value have it negative, though they share that assumption.", "range_across_methods_1e-10_m3_C": 53.0, "as_percent_of_their_mean_size": 36.0}, "from_that_mean": {"r²SCAN": {"sign": "as of electrons", "Hall_density_1e22_per_cm3": 0.04, "Hall_density_per_atom": 0.00713, "Hall_mobility_for_each_nm_of_path_cm2_V_s": 6.22}, "PBEsol": {"sign": "as of electrons", "Hall_density_1e22_per_cm3": 0.0513, "Hall_density_per_atom": 0.00915, "Hall_mobility_for_each_nm_of_path_cm2_V_s": 4.56}, "LAK": {"sign": "as of electrons", "Hall_density_1e22_per_cm3": 0.0482, "Hall_density_per_atom": 0.00859, "Hall_mobility_for_each_nm_of_path_cm2_V_s": 6.6}, "HSE06": {"sign": "as of electrons", "Hall_density_1e22_per_cm3": 0.0356, "Hall_density_per_atom": 0.00635, "Hall_mobility_for_each_nm_of_path_cm2_V_s": 7.44}, "r²SCAN with spin–orbit coupling": {"sign": "as of electrons", "Hall_density_1e22_per_cm3": 0.0397, "Hall_density_per_atom": 0.00708, "Hall_mobility_for_each_nm_of_path_cm2_V_s": 6.2}}, "by_band_in_r²SCAN_for_equal_paths": {"about": "The bands near the Fermi level, upwards in energy, but for those with next to no part. Two that a screw axis sticks together on a face of the zone count as one.", "bands": [{"percent_of_the_conductivity": 0.0, "part_of_the_mean_Hall_coefficient_1e-10_m3_C": 0.008}, {"percent_of_the_conductivity": 0.2, "part_of_the_mean_Hall_coefficient_1e-10_m3_C": 1.97}, {"percent_of_the_conductivity": 40.4, "part_of_the_mean_Hall_coefficient_1e-10_m3_C": 107.0}, {"percent_of_the_conductivity": 58.6, "part_of_the_mean_Hall_coefficient_1e-10_m3_C": -262.0}, {"percent_of_the_conductivity": 0.8, "part_of_the_mean_Hall_coefficient_1e-10_m3_C": -2.73}]}, "magnetoresistance": {"about": "The rise of the resistivity in a field, in % and to no finer than 0.001, for equal paths. It depends only on the field times the path. A mean is over fields and currents along x, y and z. These values have no lab check.", "transverse_mean": {"r²SCAN": {"100 T nm": 5.7, "1000 T nm": 200.0}, "PBEsol": {"100 T nm": 5.9, "1000 T nm": 170.0}, "LAK": {"100 T nm": 5.1, "1000 T nm": 190.0}, "HSE06": {"100 T nm": 5.4, "1000 T nm": 220.0}, "r²SCAN with spin–orbit coupling": {"100 T nm": 5.6, "1000 T nm": 200.0}}, "longitudinal_mean": {"r²SCAN": {"100 T nm": 1.4, "1000 T nm": 12.0}, "PBEsol": {"100 T nm": 1.1, "1000 T nm": 8.6}, "LAK": {"100 T nm": 1.2, "1000 T nm": 12.0}, "HSE06": {"100 T nm": 1.2, "1000 T nm": 11.0}, "r²SCAN with spin–orbit coupling": {"100 T nm": 1.4, "1000 T nm": 12.0}}}, "Fermi_surface": {"r²SCAN": {"rho_lambda_1e-16_ohm_m2": 251.0, "mean_speed_1e5_m_s": 2.38, "ballistic_conductance_1e15_S_m2": {"(001)": 0.0317, "(110)": 0.0287, "(111)": 0.0293}}, "PBEsol": {"rho_lambda_1e-16_ohm_m2": 267.0, "mean_speed_1e5_m_s": 1.85, "ballistic_conductance_1e15_S_m2": {"(001)": 0.0298, "(110)": 0.0271, "(111)": 0.0274}}, "LAK": {"rho_lambda_1e-16_ohm_m2": 196.0, "mean_speed_1e5_m_s": 2.78, "ballistic_conductance_1e15_S_m2": {"(001)": 0.0405, "(110)": 0.0368, "(111)": 0.0375}}, "HSE06": {"rho_lambda_1e-16_ohm_m2": 236.0, "mean_speed_1e5_m_s": 3.2, "ballistic_conductance_1e15_S_m2": {"(001)": 0.0337, "(110)": 0.0306, "(111)": 0.0312}}, "r²SCAN with spin–orbit coupling": {"rho_lambda_1e-16_ohm_m2": 253.0, "mean_speed_1e5_m_s": 2.37, "ballistic_conductance_1e15_S_m2": {"(001)": 0.0313, "(110)": 0.0284, "(111)": 0.0291}}}, "at_0_K": {"Hall_coefficient_1e-10_m3_C": {"r²SCAN": {"equal_mean_free_paths": -279.0, "equal_relaxation_times": -358.0}, "PBEsol": {"equal_mean_free_paths": -375.0, "equal_relaxation_times": -754.0}, "LAK": {"equal_mean_free_paths": -187.0, "equal_relaxation_times": -199.0}, "HSE06": {"equal_mean_free_paths": -239.0, "equal_relaxation_times": -223.0}, "r²SCAN with spin–orbit coupling": {"equal_mean_free_paths": -285.0, "equal_relaxation_times": -367.0}}, "largest_change_of_a_component_with_finer_meshes_and_sheets_in_r²SCAN": {"equal_mean_free_paths": {"1e-10_m3_C": 0.069, "percent_of_the_largest_component": 0.0}, "equal_relaxation_times": {"1e-10_m3_C": 0.86, "percent_of_the_largest_component": 0.2}}}, "copper_calculated_likewise": {"Hall_coefficient_at_295_K_1e-10_m3_C": {"with_the_phonons'_scattering": {"r²SCAN": -0.399, "PBEsol": -0.389, "RPBE": -0.477}, "equal_mean_free_paths": {"r²SCAN": -0.357, "PBEsol": -0.358, "LAK": -0.35, "HSE06": -0.375}, "equal_relaxation_times": {"r²SCAN": -0.452, "PBEsol": -0.453, "LAK": -0.444, "HSE06": -0.472}}, "transverse_magnetoresistance_at_100_T_nm_percent": {"r²SCAN": 0.027, "PBEsol": 0.027, "LAK": 0.027, "HSE06": 0.028}}, "structure_in_r²SCAN": {"conventional_cell": {"lengths_A": [4.4668, 4.4668, 4.4668], "angles_deg": [90.0, 90.0, 90.0]}, "primitive_vectors_A": [[4.4668, 0.0, 0.0], [0.0, 4.4668, 0.0], [0.0, 0.0, 4.4668]], "fractional_sites": [["Sc", 0.0, 0.5, 0.5], ["Sc", 0.5, 0.0, 0.5], ["Sc", 0.5, 0.5, 0.0], ["Ga", 0.0, 0.0, 0.0], ["C", 0.5, 0.5, 0.5]]}, "notes_on_the_results": {"doubts": ["In r²SCAN, PBEsol, LAK, HSE06 and r²SCAN with spin–orbit coupling its Fermi surface is small, so a slight shift of its bands or slight doping could change these values greatly."]}, "run_times": ["r²SCAN relaxation of the crystal, with a search for lower electronic states, in our DFT code (5 atoms): 18 s on 32 vCPUs (AMD EPYC).", "r²SCAN Fermi sheets at 295 K, with their orbits in a magnetic field, in our DFT code (5 atoms): 43 s on 16 vCPUs (AMD EPYC 9755).", "r²SCAN Fermi sheets at 0 K, with their orbits in a magnetic field, in our DFT code, 2 runs (5 atoms): 5 to 9 s each on 16 vCPUs (AMD EPYC).", "PBEsol Fermi sheets at 295 K, with their orbits in a magnetic field, in our DFT code (5 atoms): 33 s on 16 vCPUs (Intel Xeon).", "PBEsol Fermi sheets at 0 K, with their orbits in a magnetic field, in our DFT code (5 atoms): 9 s on 16 vCPUs (Intel Xeon).", "LAK Fermi sheets at 295 K, with their orbits in a magnetic field, in our DFT code (5 atoms): 38 s on 16 vCPUs (Intel Xeon).", "LAK Fermi sheets at 0 K, with their orbits in a magnetic field, in our DFT code (5 atoms): 16 s on 16 vCPUs (AMD EPYC).", "HSE06 Fermi sheets at 295 K, with their orbits in a magnetic field, in our DFT code (5 atoms): 38 s on 16 vCPUs (Intel Xeon).", "HSE06 Fermi sheets at 0 K, with their orbits in a magnetic field, in our DFT code (5 atoms): 22 s on 16 vCPUs (Intel Xeon).", "r²SCAN with spin–orbit coupling Fermi sheets at 295 K, with their orbits in a magnetic field, in our DFT code (5 atoms): 38 s on 16 vCPUs (Intel Xeon).", "r²SCAN with spin–orbit coupling Fermi sheets at 0 K, with their orbits in a magnetic field, in our DFT code (5 atoms): 26 s on 16 vCPUs (AMD EPYC).", "r²SCAN phonons and their Hall coefficient, in our DFT code (5 atoms): 2,397 s on 32 vCPUs (Intel Xeon)."]}